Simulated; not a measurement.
{"formula": "MnGe2Te2F2", "space_group": "P-4m2", "property": "pair of antisites", "of": {"defect": "two of Ge, Mn and Te on each other's sites", "charge": 0}, "method": {"name": "r²SCAN supercell, relaxed in a fixed cell", "program": "dft", "known_error": "It wasn't checked against measurement; in our tests larger cells changed it by up to 0.52 eV, and may change it by more where the two atoms aren't neighbours or leave their sites."}, "notes": ["Only the neutral defect was calculated, though in a crystal with a gap a charged one may cost less.", "The values leave out spin–orbit coupling.", "The remaining notes are on the crystal's structure and ground state.", "r²SCAN can choose the wrong magnetic order, or give one to a crystal that really has none."], "caution": "The crystal's structure or ground state is in some doubt; see the notes after the results.", "values": {"energy_to_exchange_two_nearby_atoms_eV": null}, "structure": {"cell": {"a": 3.936, "c": 9.434}, "sites": [["Mn", "1a", 0, 0, 0], ["Ge", "2g", 0, 0.5, 0.3561], ["Te", "2g", 0, 0.5, 0.8032], ["F", "1c", 0.5, 0.5, 0.5], ["F", "1d", 0, 0, 0.5]], "relaxed_in": "r²SCAN", "starting_structure": "a calculated one from the Open Quantum Materials Database"}, "ground_state": {"method": "r²SCAN", "program": "dft", "energy_above_hull_meV_per_atom": 435, "magnetic_order": "antiferromagnetic"}, "notes_on_the_results": {"notes": ["Its energy isn't settled. Of the 28 atoms over 5.5 Å away, it moves 9 by more than the 0.5 Å that is allowed. The largest such move is Ge's 0.64 Å, so the supercell may be too small for it, or the crystal unstable. The crystal itself has a lower form, into which the defect lets it relax. With both atoms back on their own sites, the supercell of 70 atoms relaxes to 83 meV per atom under the crystal, or 5.81 eV in all. There Ge has moved furthest, by 0.69 Å, and to within 0.1 Å the space group is P1. A pair that lies 2.30 eV above the cheapest fails a check. Of the 32 atoms over 5.2 Å away, it moves 14 by more than the 0.5 Å that is allowed. The largest such move is F's 1.18 Å, so the supercell may be too small for it, or the crystal unstable. The crystal itself has a lower form, into which the defect lets it relax. With both atoms back on their own sites, the supercell of 70 atoms relaxes to 84 meV per atom under the crystal, or 5.91 eV in all. There Ge has moved furthest, by 0.67 Å, and to within 0.1 Å the space group is P1. In a supercell of 70 atoms that repeats every 12.4 Å, the calculation gave −0.28 eV for the exchange of Ge–Mn (3.89 Å). The swap is set against the supercell relaxed without it, which lies 5.81 eV under the undistorted crystal. A lone swap's energy in this crystal may be very different, so nothing here counts as a value. A learned potential (PET-OMat) finds the crystal itself ready to distort, as DFT does, so DFT started from the undistorted crystal. Other minima weren't looked for, and one may be lower. Mn–Te (2.71 Å) doesn't count, since on relaxing one of the two atoms goes back to its own site.", "The remaining notes are on the crystal's structure and ground state.", "Without a U, the gap in r²SCAN of a compound with moments on an open d shell can be several times too narrow."]}, "run_times": {"this_property": ["The learned potential PET-OMat, relaxations of a supercell with an antisite pair, 2 runs (70 atoms): 94 s (3 defect positions) and 2.5 min (1 defect position) on 16 vCPUs (AMD EPYC).", "r²SCAN relaxation in a fixed cell, 7 runs (70 atoms, 2×2×2 k-mesh, spin-polarised): from 3.1 min (9 steps) to 13 min (36 steps) on 16 vCPUs (AMD EPYC), summing to 47 min.", "r²SCAN single point, 8 runs (70 atoms, spin-polarised): from 63 s (2×2×2 k-mesh) to 4.8 min (3×3×3 k-mesh) on 16 vCPUs (AMD EPYC), summing to 20 min.", "r²SCAN single point, 2 runs (14 atoms, spin-polarised): 15 s (40 k-points) and 30 s (135 k-points) on 4 vCPUs (AMD EPYC).", "Together these used 19 vCPU-hours.", "Its runs, timed or not, include those on the perfect crystal."]}}